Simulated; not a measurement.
{"series": "A radical breaks one of a surface atom's bonds (the etchant: Cl; the atom's end groups: F; the atom's bonds to the solid: 3; the atom that the radical attacks: the reacting one; the kind of bond: one to the solid)", "what_changes": "the surface and its site", "about": "These values are gathered from the members' own records, and the series may have further members that aren't given here. A pair of members is compared in the methods that have both. The methods disagree on it if two put it in opposite orders, each by more than any stated margin, and it's otherwise too close to tell if one is within that margin. Signs are counted likewise. A percentage is null where the mean size is within the margin. Agreement between methods doesn't show that they're right.", "quantities": [{"quantity": "the barrier from the lowest earlier minimum on the surface to the saddle, in eV", "methods_and_checks": [{"for": ["Si(110), with one F on each top Si atom; site 1; (*Si)(*SiF)₂SiF; bond to *SiF (a chain bond)", "amorphous Si₃N₄ with 4.3 F and 4.3 NH per nm²; site 1; (*N)₃SiF; bond to *N (a back bond)"], "about": "Plane-wave PAW DFT on slabs in VASP 6.6.1, with no zero-point terms. A learned potential proposed the structures, r²SCAN+rVV10 converged them, and any other method is a single point on those. For five abstractions of H from silanes and germane by H or Br atoms in the gas, whose measured activation energies are 0.03 to 0.22 eV, r²SCAN+rVV10 and HSE06-D3(BJ) gave no barrier, and CCSD(T) on r²SCAN+rVV10's paths was 67% too low, so all missed our mark. The highest step of one atom's removal didn't predict the measured activation energies of eight whole etches of Si and SiO₂, and missed our mark. Three of those, all by halogens or their atoms, had a stage for which no path to a stable product was found, and the other five were off by 0.8 eV on average (about 80%). These checks, and any counts of repeated searches, are from calculations in our DFT code, another code. The quickest 26 of 28 steps that were searched afresh in both codes had the same sort of outcome, though in one a search found only a part of the path. Their r²SCAN+rVV10 barriers and other energies differed by a mean 0.018 eV (under 2%), and by at most 0.05 eV but for two reaction energies (0.13 and 0.28 eV), whose searches probably found different products. The other 2 weren't compared. RPBE has no dispersion term, so can put a state that dispersion binds, as it does a large adsorbed molecule, far too high. The methods' agreement is therefore also counted without it."}, {"for": ["α-cristobalite SiO₂(101) with 4.9 F per nm²; site 1; (*O)₃SiF; bond to *O (a back bond)"], "about": "Plane-wave PAW DFT on slabs in VASP 6.6.1, with no zero-point terms. A learned potential proposed the structures, r²SCAN+rVV10 converged them, and any other method is a single point on those. For five abstractions of H from silanes and germane by H or Br atoms in the gas, whose measured activation energies are 0.03 to 0.22 eV, r²SCAN+rVV10 and HSE06-D3(BJ) gave no barrier, and CCSD(T) on r²SCAN+rVV10's paths was 67% too low, so all missed our mark. The highest step of one atom's removal didn't predict the measured activation energies of eight whole etches of Si and SiO₂, and missed our mark. Three of those, all by halogens or their atoms, had a stage for which no path to a stable product was found, and the other five were off by 0.8 eV on average (about 80%). These checks, and any counts of repeated searches, are from calculations in our DFT code, another code. The quickest 26 of 28 steps that were searched afresh in both codes had the same sort of outcome, though in one a search found only a part of the path. Their r²SCAN+rVV10 barriers and other energies differed by a mean 0.018 eV (under 2%), and by at most 0.05 eV but for two reaction energies (0.13 and 0.28 eV), whose searches probably found different products. The other 2 weren't compared. RPBE has no dispersion term, so can put a state that dispersion binds, as it does a large adsorbed molecule, far too high. The methods' agreement is therefore also counted without it. A value “on a cluster” is a hybrid's on the slab, corrected to the named method on a cluster that is cut from it, and so isn't independent of that hybrid's."}], "members": [{"member": "Si(110), with one F on each top Si atom; site 1; (*Si)(*SiF)₂SiF; bond to *SiF (a chain bond)", "note": "Only a later part of the step has a saddle. "}, {"member": "amorphous Si₃N₄ with 4.3 F and 4.3 NH per nm²; site 1; (*N)₃SiF; bond to *N (a back bond)", "note": "Its own record lists a doubt. Its path was found by leading the etchant in along one line, and a free one may react elsewhere first.", "r²SCAN+rVV10": 0.48, "HSE06-D3(BJ)": 0.64, "rev-vdW-DF2": 0.35, "RPBE": 0.29}, {"member": "α-cristobalite SiO₂(101) with 4.9 F per nm²; site 1; (*O)₃SiF; bond to *O (a back bond)", "note": "Its own record lists a doubt.", "r²SCAN+rVV10": 1.38, "CCSD(T) on a cluster": 1.96, "HSE06-D3(BJ)": 1.57, "rev-vdW-DF2": 1.19, "RPBE": 1.14, "ωB97M-V on a cluster": 1.71}], "agreement": {"margin": 0.03, "all methods but RPBE and CCSD(T) on a cluster and ωB97M-V on a cluster": {"on_each_member's_sign": {"agree": 2, "disagree": 0}, "on_each_pair's_order": {"agree": 1, "disagree": 0}}, "all methods": {"on_each_member's_sign": {"agree": 2, "disagree": 0}, "on_each_pair's_order": {"agree": 1, "disagree": 0}}, "HSE06-D3(BJ) against r²SCAN+rVV10": {"on_each_member's_sign": {"agree": 2, "disagree": 0}, "on_each_pair's_order": {"agree": 1, "disagree": 0}, "mean_difference": 0.175, "mean_absolute_difference_as_percent_of_the_mean_size": 18.8, "mean_absolute_difference_in_changes_between_members_as_percent_of_their_mean_size": 3.3}, "rev-vdW-DF2 against r²SCAN+rVV10": {"on_each_member's_sign": {"agree": 2, "disagree": 0}, "on_each_pair's_order": {"agree": 1, "disagree": 0}, "mean_difference": -0.16, "mean_absolute_difference_as_percent_of_the_mean_size": 17.2, "mean_absolute_difference_in_changes_between_members_as_percent_of_their_mean_size": 6.7}, "RPBE against r²SCAN+rVV10": {"on_each_member's_sign": {"agree": 2, "disagree": 0}, "on_each_pair's_order": {"agree": 1, "disagree": 0}, "mean_difference": -0.215, "mean_absolute_difference_as_percent_of_the_mean_size": 23.1, "mean_absolute_difference_in_changes_between_members_as_percent_of_their_mean_size": 5.6}}}, {"quantity": "the largest rise on the whole way from the reactants to the products, any desorption included, in eV", "methods_and_checks": [{"for": ["Si(110), with one F on each top Si atom; site 1; (*Si)(*SiF)₂SiF; bond to *SiF (a chain bond)", "amorphous Si₃N₄ with 4.3 F and 4.3 NH per nm²; site 1; (*N)₃SiF; bond to *N (a back bond)"], "about": "Plane-wave PAW DFT on slabs in VASP 6.6.1, with no zero-point terms. A learned potential proposed the structures, r²SCAN+rVV10 converged them, and any other method is a single point on those. For five abstractions of H from silanes and germane by H or Br atoms in the gas, whose measured activation energies are 0.03 to 0.22 eV, r²SCAN+rVV10 and HSE06-D3(BJ) gave no barrier, and CCSD(T) on r²SCAN+rVV10's paths was 67% too low, so all missed our mark. The highest step of one atom's removal didn't predict the measured activation energies of eight whole etches of Si and SiO₂, and missed our mark. Three of those, all by halogens or their atoms, had a stage for which no path to a stable product was found, and the other five were off by 0.8 eV on average (about 80%). These checks, and any counts of repeated searches, are from calculations in our DFT code, another code. The quickest 26 of 28 steps that were searched afresh in both codes had the same sort of outcome, though in one a search found only a part of the path. Their r²SCAN+rVV10 barriers and other energies differed by a mean 0.018 eV (under 2%), and by at most 0.05 eV but for two reaction energies (0.13 and 0.28 eV), whose searches probably found different products. The other 2 weren't compared. RPBE has no dispersion term, so can put a state that dispersion binds, as it does a large adsorbed molecule, far too high. The methods' agreement is therefore also counted without it."}, {"for": ["α-cristobalite SiO₂(101) with 4.9 F per nm²; site 1; (*O)₃SiF; bond to *O (a back bond)"], "about": "Plane-wave PAW DFT on slabs in VASP 6.6.1, with no zero-point terms. A learned potential proposed the structures, r²SCAN+rVV10 converged them, and any other method is a single point on those. For five abstractions of H from silanes and germane by H or Br atoms in the gas, whose measured activation energies are 0.03 to 0.22 eV, r²SCAN+rVV10 and HSE06-D3(BJ) gave no barrier, and CCSD(T) on r²SCAN+rVV10's paths was 67% too low, so all missed our mark. The highest step of one atom's removal didn't predict the measured activation energies of eight whole etches of Si and SiO₂, and missed our mark. Three of those, all by halogens or their atoms, had a stage for which no path to a stable product was found, and the other five were off by 0.8 eV on average (about 80%). These checks, and any counts of repeated searches, are from calculations in our DFT code, another code. The quickest 26 of 28 steps that were searched afresh in both codes had the same sort of outcome, though in one a search found only a part of the path. Their r²SCAN+rVV10 barriers and other energies differed by a mean 0.018 eV (under 2%), and by at most 0.05 eV but for two reaction energies (0.13 and 0.28 eV), whose searches probably found different products. The other 2 weren't compared. RPBE has no dispersion term, so can put a state that dispersion binds, as it does a large adsorbed molecule, far too high. The methods' agreement is therefore also counted without it. A value “on a cluster” is a hybrid's on the slab, corrected to the named method on a cluster that is cut from it, and so isn't independent of that hybrid's."}], "members": [{"member": "Si(110), with one F on each top Si atom; site 1; (*Si)(*SiF)₂SiF; bond to *SiF (a chain bond)", "note": "Only a later part of the step has a saddle. "}, {"member": "amorphous Si₃N₄ with 4.3 F and 4.3 NH per nm²; site 1; (*N)₃SiF; bond to *N (a back bond)", "note": "Its own record lists a doubt. Its path was found by leading the etchant in along one line, and a free one may react elsewhere first.", "r²SCAN+rVV10": 0.48, "HSE06-D3(BJ)": 0.64, "rev-vdW-DF2": 0.35, "RPBE": 0.29}, {"member": "α-cristobalite SiO₂(101) with 4.9 F per nm²; site 1; (*O)₃SiF; bond to *O (a back bond)", "note": "Its own record lists a doubt.", "r²SCAN+rVV10": 1.38, "CCSD(T) on a cluster": 1.96, "HSE06-D3(BJ)": 1.57, "rev-vdW-DF2": 1.19, "RPBE": 1.28, "ωB97M-V on a cluster": 1.71}], "agreement": {"margin": 0.03, "all methods but RPBE and CCSD(T) on a cluster and ωB97M-V on a cluster": {"on_each_member's_sign": {"agree": 2, "disagree": 0}, "on_each_pair's_order": {"agree": 1, "disagree": 0}}, "all methods": {"on_each_member's_sign": {"agree": 2, "disagree": 0}, "on_each_pair's_order": {"agree": 1, "disagree": 0}}, "HSE06-D3(BJ) against r²SCAN+rVV10": {"on_each_member's_sign": {"agree": 2, "disagree": 0}, "on_each_pair's_order": {"agree": 1, "disagree": 0}, "mean_difference": 0.175, "mean_absolute_difference_as_percent_of_the_mean_size": 18.8, "mean_absolute_difference_in_changes_between_members_as_percent_of_their_mean_size": 3.3}, "rev-vdW-DF2 against r²SCAN+rVV10": {"on_each_member's_sign": {"agree": 2, "disagree": 0}, "on_each_pair's_order": {"agree": 1, "disagree": 0}, "mean_difference": -0.16, "mean_absolute_difference_as_percent_of_the_mean_size": 17.2, "mean_absolute_difference_in_changes_between_members_as_percent_of_their_mean_size": 6.7}, "RPBE against r²SCAN+rVV10": {"on_each_member's_sign": {"agree": 2, "disagree": 0}, "on_each_pair's_order": {"agree": 1, "disagree": 0}, "mean_difference": -0.145, "mean_absolute_difference_as_percent_of_the_mean_size": 15.6, "mean_absolute_difference_in_changes_between_members_as_percent_of_their_mean_size": 10.0}}}, {"quantity": "the saddle's energy from the gas, in eV", "methods_and_checks": [{"for": ["Si(110), with one F on each top Si atom; site 1; (*Si)(*SiF)₂SiF; bond to *SiF (a chain bond)", "amorphous Si₃N₄ with 4.3 F and 4.3 NH per nm²; site 1; (*N)₃SiF; bond to *N (a back bond)"], "about": "Plane-wave PAW DFT on slabs in VASP 6.6.1, with no zero-point terms. A learned potential proposed the structures, r²SCAN+rVV10 converged them, and any other method is a single point on those. For five abstractions of H from silanes and germane by H or Br atoms in the gas, whose measured activation energies are 0.03 to 0.22 eV, r²SCAN+rVV10 and HSE06-D3(BJ) gave no barrier, and CCSD(T) on r²SCAN+rVV10's paths was 67% too low, so all missed our mark. The highest step of one atom's removal didn't predict the measured activation energies of eight whole etches of Si and SiO₂, and missed our mark. Three of those, all by halogens or their atoms, had a stage for which no path to a stable product was found, and the other five were off by 0.8 eV on average (about 80%). These checks, and any counts of repeated searches, are from calculations in our DFT code, another code. The quickest 26 of 28 steps that were searched afresh in both codes had the same sort of outcome, though in one a search found only a part of the path. Their r²SCAN+rVV10 barriers and other energies differed by a mean 0.018 eV (under 2%), and by at most 0.05 eV but for two reaction energies (0.13 and 0.28 eV), whose searches probably found different products. The other 2 weren't compared. RPBE has no dispersion term, so can put a state that dispersion binds, as it does a large adsorbed molecule, far too high. The methods' agreement is therefore also counted without it."}, {"for": ["α-cristobalite SiO₂(101) with 4.9 F per nm²; site 1; (*O)₃SiF; bond to *O (a back bond)"], "about": "Plane-wave PAW DFT on slabs in VASP 6.6.1, with no zero-point terms. A learned potential proposed the structures, r²SCAN+rVV10 converged them, and any other method is a single point on those. For five abstractions of H from silanes and germane by H or Br atoms in the gas, whose measured activation energies are 0.03 to 0.22 eV, r²SCAN+rVV10 and HSE06-D3(BJ) gave no barrier, and CCSD(T) on r²SCAN+rVV10's paths was 67% too low, so all missed our mark. The highest step of one atom's removal didn't predict the measured activation energies of eight whole etches of Si and SiO₂, and missed our mark. Three of those, all by halogens or their atoms, had a stage for which no path to a stable product was found, and the other five were off by 0.8 eV on average (about 80%). These checks, and any counts of repeated searches, are from calculations in our DFT code, another code. The quickest 26 of 28 steps that were searched afresh in both codes had the same sort of outcome, though in one a search found only a part of the path. Their r²SCAN+rVV10 barriers and other energies differed by a mean 0.018 eV (under 2%), and by at most 0.05 eV but for two reaction energies (0.13 and 0.28 eV), whose searches probably found different products. The other 2 weren't compared. RPBE has no dispersion term, so can put a state that dispersion binds, as it does a large adsorbed molecule, far too high. The methods' agreement is therefore also counted without it. A value “on a cluster” is a hybrid's on the slab, corrected to the named method on a cluster that is cut from it, and so isn't independent of that hybrid's."}], "members": [{"member": "Si(110), with one F on each top Si atom; site 1; (*Si)(*SiF)₂SiF; bond to *SiF (a chain bond)", "note": "Only a later part of the step has a saddle. "}, {"member": "amorphous Si₃N₄ with 4.3 F and 4.3 NH per nm²; site 1; (*N)₃SiF; bond to *N (a back bond)", "note": "Its own record lists a doubt. Its path was found by leading the etchant in along one line, and a free one may react elsewhere first.", "r²SCAN+rVV10": -0.07, "HSE06-D3(BJ)": 0.23, "rev-vdW-DF2": -0.28, "RPBE": 0.19}, {"member": "α-cristobalite SiO₂(101) with 4.9 F per nm²; site 1; (*O)₃SiF; bond to *O (a back bond)", "note": "Its own record lists a doubt.", "r²SCAN+rVV10": 1.17, "CCSD(T) on a cluster": 1.9, "HSE06-D3(BJ)": 1.43, "rev-vdW-DF2": 0.98, "RPBE": 1.28, "ωB97M-V on a cluster": 1.59}], "agreement": {"margin": 0.03, "all methods but RPBE and CCSD(T) on a cluster and ωB97M-V on a cluster": {"on_each_member's_sign": {"agree": 1, "disagree": 1}, "on_each_pair's_order": {"agree": 1, "disagree": 0}}, "all methods": {"on_each_member's_sign": {"agree": 1, "disagree": 1}, "on_each_pair's_order": {"agree": 1, "disagree": 0}}, "HSE06-D3(BJ) against r²SCAN+rVV10": {"on_each_member's_sign": {"agree": 1, "disagree": 1}, "on_each_pair's_order": {"agree": 1, "disagree": 0}, "mean_difference": 0.28, "mean_absolute_difference_as_percent_of_the_mean_size": 45.2, "mean_absolute_difference_in_changes_between_members_as_percent_of_their_mean_size": 3.2}, "rev-vdW-DF2 against r²SCAN+rVV10": {"on_each_member's_sign": {"agree": 2, "disagree": 0}, "on_each_pair's_order": {"agree": 1, "disagree": 0}, "mean_difference": -0.2, "mean_absolute_difference_as_percent_of_the_mean_size": 32.3, "mean_absolute_difference_in_changes_between_members_as_percent_of_their_mean_size": 1.6}, "RPBE against r²SCAN+rVV10": {"on_each_member's_sign": {"agree": 1, "disagree": 1}, "on_each_pair's_order": {"agree": 1, "disagree": 0}, "mean_difference": 0.185, "mean_absolute_difference_as_percent_of_the_mean_size": 29.8, "mean_absolute_difference_in_changes_between_members_as_percent_of_their_mean_size": 12.1}}}, {"quantity": "the reaction energy, in eV", "methods_and_checks": [{"for": ["Si(110), with one F on each top Si atom; site 1; (*Si)(*SiF)₂SiF; bond to *SiF (a chain bond)", "amorphous Si₃N₄ with 4.3 F and 4.3 NH per nm²; site 1; (*N)₃SiF; bond to *N (a back bond)"], "about": "Plane-wave PAW DFT on slabs in VASP 6.6.1, with no zero-point terms. A learned potential proposed the structures, r²SCAN+rVV10 converged them, and any other method is a single point on those. For five abstractions of H from silanes and germane by H or Br atoms in the gas, whose measured activation energies are 0.03 to 0.22 eV, r²SCAN+rVV10 and HSE06-D3(BJ) gave no barrier, and CCSD(T) on r²SCAN+rVV10's paths was 67% too low, so all missed our mark. The highest step of one atom's removal didn't predict the measured activation energies of eight whole etches of Si and SiO₂, and missed our mark. Three of those, all by halogens or their atoms, had a stage for which no path to a stable product was found, and the other five were off by 0.8 eV on average (about 80%). These checks, and any counts of repeated searches, are from calculations in our DFT code, another code. The quickest 26 of 28 steps that were searched afresh in both codes had the same sort of outcome, though in one a search found only a part of the path. Their r²SCAN+rVV10 barriers and other energies differed by a mean 0.018 eV (under 2%), and by at most 0.05 eV but for two reaction energies (0.13 and 0.28 eV), whose searches probably found different products. The other 2 weren't compared. RPBE has no dispersion term, so can put a state that dispersion binds, as it does a large adsorbed molecule, far too high. The methods' agreement is therefore also counted without it."}, {"for": ["α-cristobalite SiO₂(101) with 4.9 F per nm²; site 1; (*O)₃SiF; bond to *O (a back bond)"], "about": "Plane-wave PAW DFT on slabs in VASP 6.6.1, with no zero-point terms. A learned potential proposed the structures, r²SCAN+rVV10 converged them, and any other method is a single point on those. For five abstractions of H from silanes and germane by H or Br atoms in the gas, whose measured activation energies are 0.03 to 0.22 eV, r²SCAN+rVV10 and HSE06-D3(BJ) gave no barrier, and CCSD(T) on r²SCAN+rVV10's paths was 67% too low, so all missed our mark. The highest step of one atom's removal didn't predict the measured activation energies of eight whole etches of Si and SiO₂, and missed our mark. Three of those, all by halogens or their atoms, had a stage for which no path to a stable product was found, and the other five were off by 0.8 eV on average (about 80%). These checks, and any counts of repeated searches, are from calculations in our DFT code, another code. The quickest 26 of 28 steps that were searched afresh in both codes had the same sort of outcome, though in one a search found only a part of the path. Their r²SCAN+rVV10 barriers and other energies differed by a mean 0.018 eV (under 2%), and by at most 0.05 eV but for two reaction energies (0.13 and 0.28 eV), whose searches probably found different products. The other 2 weren't compared. RPBE has no dispersion term, so can put a state that dispersion binds, as it does a large adsorbed molecule, far too high. The methods' agreement is therefore also counted without it. A value “on a cluster” is a hybrid's on the slab, corrected to the named method on a cluster that is cut from it, and so isn't independent of that hybrid's."}], "members": [{"member": "Si(110), with one F on each top Si atom; site 1; (*Si)(*SiF)₂SiF; bond to *SiF (a chain bond)", "note": "Other bonds changed too, so its value isn't this step's. "}, {"member": "amorphous Si₃N₄ with 4.3 F and 4.3 NH per nm²; site 1; (*N)₃SiF; bond to *N (a back bond)", "note": "Its own record lists a doubt.", "r²SCAN+rVV10": -1.41, "HSE06-D3(BJ)": -1.22, "rev-vdW-DF2": -1.32, "RPBE": -1.12}, {"member": "α-cristobalite SiO₂(101) with 4.9 F per nm²; site 1; (*O)₃SiF; bond to *O (a back bond)", "note": "Its own record lists a doubt. It's to the lowest product found. The path's own is +0.94 eV in r²SCAN+rVV10. ", "r²SCAN+rVV10": 0.74, "HSE06-D3(BJ)": 0.9, "rev-vdW-DF2": 0.66, "RPBE": 1.06}], "agreement": {"margin": 0.03, "all methods but RPBE": {"on_each_member's_sign": {"agree": 2, "disagree": 0}, "on_each_pair's_order": {"agree": 1, "disagree": 0}}, "all methods": {"on_each_member's_sign": {"agree": 2, "disagree": 0}, "on_each_pair's_order": {"agree": 1, "disagree": 0}}, "HSE06-D3(BJ) against r²SCAN+rVV10": {"on_each_member's_sign": {"agree": 2, "disagree": 0}, "on_each_pair's_order": {"agree": 1, "disagree": 0}, "mean_difference": 0.175, "mean_absolute_difference_as_percent_of_the_mean_size": 16.3, "mean_absolute_difference_in_changes_between_members_as_percent_of_their_mean_size": 1.4}, "rev-vdW-DF2 against r²SCAN+rVV10": {"on_each_member's_sign": {"agree": 2, "disagree": 0}, "on_each_pair's_order": {"agree": 1, "disagree": 0}, "mean_difference": 0.005, "mean_absolute_difference_as_percent_of_the_mean_size": 7.9, "mean_absolute_difference_in_changes_between_members_as_percent_of_their_mean_size": 7.9}, "RPBE against r²SCAN+rVV10": {"on_each_member's_sign": {"agree": 2, "disagree": 0}, "on_each_pair's_order": {"agree": 1, "disagree": 0}, "mean_difference": 0.305, "mean_absolute_difference_as_percent_of_the_mean_size": 28.4, "mean_absolute_difference_in_changes_between_members_as_percent_of_their_mean_size": 1.4}}}, {"quantity": "the adsorption energy, in eV", "methods_and_checks": [{"for": ["amorphous Si₃N₄ with 4.3 F and 4.3 NH per nm²; site 1; (*N)₃SiF; bond to *N (a back bond)"], "about": "Plane-wave PAW DFT on slabs in VASP 6.6.1, with no zero-point terms. A learned potential proposed the structures, r²SCAN+rVV10 converged them, and any other method is a single point on those. For five abstractions of H from silanes and germane by H or Br atoms in the gas, whose measured activation energies are 0.03 to 0.22 eV, r²SCAN+rVV10 and HSE06-D3(BJ) gave no barrier, and CCSD(T) on r²SCAN+rVV10's paths was 67% too low, so all missed our mark. The highest step of one atom's removal didn't predict the measured activation energies of eight whole etches of Si and SiO₂, and missed our mark. Three of those, all by halogens or their atoms, had a stage for which no path to a stable product was found, and the other five were off by 0.8 eV on average (about 80%). These checks, and any counts of repeated searches, are from calculations in our DFT code, another code. The quickest 26 of 28 steps that were searched afresh in both codes had the same sort of outcome, though in one a search found only a part of the path. Their r²SCAN+rVV10 barriers and other energies differed by a mean 0.018 eV (under 2%), and by at most 0.05 eV but for two reaction energies (0.13 and 0.28 eV), whose searches probably found different products. The other 2 weren't compared. RPBE has no dispersion term, so can put a state that dispersion binds, as it does a large adsorbed molecule, far too high. The methods' agreement is therefore also counted without it."}, {"for": ["α-cristobalite SiO₂(101) with 4.9 F per nm²; site 1; (*O)₃SiF; bond to *O (a back bond)"], "about": "Plane-wave PAW DFT on slabs in VASP 6.6.1, with no zero-point terms. A learned potential proposed the structures, r²SCAN+rVV10 converged them, and any other method is a single point on those. For five abstractions of H from silanes and germane by H or Br atoms in the gas, whose measured activation energies are 0.03 to 0.22 eV, r²SCAN+rVV10 and HSE06-D3(BJ) gave no barrier, and CCSD(T) on r²SCAN+rVV10's paths was 67% too low, so all missed our mark. The highest step of one atom's removal didn't predict the measured activation energies of eight whole etches of Si and SiO₂, and missed our mark. Three of those, all by halogens or their atoms, had a stage for which no path to a stable product was found, and the other five were off by 0.8 eV on average (about 80%). These checks, and any counts of repeated searches, are from calculations in our DFT code, another code. The quickest 26 of 28 steps that were searched afresh in both codes had the same sort of outcome, though in one a search found only a part of the path. Their r²SCAN+rVV10 barriers and other energies differed by a mean 0.018 eV (under 2%), and by at most 0.05 eV but for two reaction energies (0.13 and 0.28 eV), whose searches probably found different products. The other 2 weren't compared. RPBE has no dispersion term, so can put a state that dispersion binds, as it does a large adsorbed molecule, far too high. The methods' agreement is therefore also counted without it. A value “on a cluster” is a hybrid's on the slab, corrected to the named method on a cluster that is cut from it, and so isn't independent of that hybrid's."}], "members": [{"member": "amorphous Si₃N₄ with 4.3 F and 4.3 NH per nm²; site 1; (*N)₃SiF; bond to *N (a back bond)", "note": "Its own record lists a doubt.", "r²SCAN+rVV10": -0.55, "HSE06-D3(BJ)": -0.41, "rev-vdW-DF2": -0.63, "RPBE": -0.1}, {"member": "α-cristobalite SiO₂(101) with 4.9 F per nm²; site 1; (*O)₃SiF; bond to *O (a back bond)", "note": "Its own record lists a doubt.", "r²SCAN+rVV10": -0.22, "CCSD(T) on a cluster": -0.06, "HSE06-D3(BJ)": -0.14, "rev-vdW-DF2": -0.22, "RPBE": 0.14, "ωB97M-V on a cluster": -0.12}], "agreement": {"margin": 0.03, "all methods but RPBE and CCSD(T) on a cluster and ωB97M-V on a cluster": {"on_each_member's_sign": {"agree": 2, "disagree": 0}, "on_each_pair's_order": {"agree": 1, "disagree": 0}}, "all methods": {"on_each_member's_sign": {"agree": 1, "disagree": 1}, "on_each_pair's_order": {"agree": 1, "disagree": 0}}, "HSE06-D3(BJ) against r²SCAN+rVV10": {"on_each_member's_sign": {"agree": 2, "disagree": 0}, "on_each_pair's_order": {"agree": 1, "disagree": 0}, "mean_difference": 0.11, "mean_absolute_difference_as_percent_of_the_mean_size": 28.6, "mean_absolute_difference_in_changes_between_members_as_percent_of_their_mean_size": 18.2}, "rev-vdW-DF2 against r²SCAN+rVV10": {"on_each_member's_sign": {"agree": 2, "disagree": 0}, "on_each_pair's_order": {"agree": 1, "disagree": 0}, "mean_difference": -0.04, "mean_absolute_difference_as_percent_of_the_mean_size": 10.4, "mean_absolute_difference_in_changes_between_members_as_percent_of_their_mean_size": 24.2}, "RPBE against r²SCAN+rVV10": {"on_each_member's_sign": {"agree": 1, "disagree": 1}, "on_each_pair's_order": {"agree": 1, "disagree": 0}, "mean_difference": 0.405, "mean_absolute_difference_as_percent_of_the_mean_size": 105.2, "mean_absolute_difference_in_changes_between_members_as_percent_of_their_mean_size": 27.3}}}]}